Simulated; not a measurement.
{"formula": "Cu2Au2Zn", "space_group": "C2/m", "property": "plasma frequency and Fermi velocity", "method": {"name": "r²SCAN", "program": "The DFT code and BoltzTraP2 26.3.1", "known_error": "In our tests on 28 metals, its plasma frequencies missed the measured ones by 13% in the median and were mostly too high, most of all in the magnets Fe and FeSn, at 1.7 and 2.6 times the measured."}, "notes": ["BoltzTraP2 interpolated the bands from 779 irreducible k-points. The sums over the Fermi surface are at 300 K, without spin–orbit coupling. The plasma frequency is Drude's, unscreened. All electrons are taken to have one mean free path λ, which isn't calculated. Correlations that make electrons heavier are left out."], "values": {"plasma_frequency_eV": 8.57, "rms_fermi_velocity_1e5_m_per_s": 12.0, "resistivity_times_mean_free_path_1e-16_ohm_m2": 8.13, "lowest_plasma_frequency_eV": 8.52, "highest_plasma_frequency_eV": 8.62, "resistivity_times_mean_free_path_along_best_axis_1e-16_ohm_m2": 7.78, "resistivity_times_mean_free_path_along_worst_axis_1e-16_ohm_m2": 8.42}, "structure": {"cell": {"a": 8.449, "b": 3.876, "c": 5.981, "beta": 132.59}, "sites": [["Cu", "4i", 0.1922, 0, 0.5863], ["Au", "4i", 0.4119, 0, 0.2006], ["Zn", "2a", 0, 0, 0]], "relaxed_in": "r²SCAN", "starting_structure": "a calculated one from the Alexandria database"}, "ground_state": {"method": "r²SCAN", "program": "dft", "energy_above_hull_meV_per_atom": 14, "magnetic_order": "none"}, "notes_on_the_results": {"notes": ["The plasma frequency is 8.62 eV at 21° from c, 8.58 along b and 8.52 at 21° from the normal to the bc plane, with a root mean square of 8.57. On their own k-mesh, these sums have 0.28 states per eV and atom at the Fermi level.", "The resistivity times λ is 7.78 × 10⁻¹⁶ Ω m² at 20° from the normal to the ab plane, 8.24 along b and 8.42 along [10−1], with a harmonic mean of 8.13."]}, "run_times": {"this_property": ["r²SCAN single point with band energies, 2 runs (5 atoms, 640 k-points): 22 s (bands at 295 k-points) and 29 s (bands at 320 k-points) on 4 vCPUs (AMD EPYC).", "r²SCAN single point with band energies (5 atoms, 640 k-points, bands at 779 k-points): 9 s on 16 vCPUs (AMD EPYC).", "BoltzTraP2, band interpolation and Boltzmann transport, 2 runs (5 atoms, 4 bands): 11 s (295 irreducible k-points) and 11 s (779 irreducible k-points) on 4 vCPUs (AMD EPYC).", "Together these used 7.3 vCPU-minutes."]}}